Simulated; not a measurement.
{"property": "capture of carriers at a defect's level", "host": "Hf₀.₅Zr₀.₅O₂ in hafnia's polar orthorhombic form, with Hf and Zr in alternate (001) planes", "formula": "HfZrO4", "space_group": "Pc", "defect": "a vacancy of Hf next to a vacancy of O", "symbol": "v_Hf–v_O", "level": "(-1/-2)", "lies_on": "site 2 of O's 4 kinds (2 Hf and 1 Zr at a mean 2.11 Å in the crystal)", "series": ["Capture at the levels of v_Hf–v_O in Hf₀.₅Zr₀.₅O₂ in hafnia's polar orthorhombic form, with Hf and Zr in alternate (001) planes", "Capture at the (-1/-2) level of v_Hf in Hf₀.₅Zr₀.₅O₂ in hafnia's polar orthorhombic form, with Hf and Zr in alternate (001) planes, alone and with a neighbouring defect", "Capture at the (-1/-2) level of v_O in Hf₀.₅Zr₀.₅O₂ in hafnia's polar orthorhombic form, with Hf and Zr in alternate (001) planes, alone and with a neighbouring defect"], "method": "Every value is calculated by DFT, and not measured, in our plane-wave PAW DFT code. Each is under its method's name: the screened hybrid HSE06; DD-r²SCAN, which is r²SCAN with a share of 1/ε∞ = 0.205 of unscreened exact exchange; the middle-range hybrid HISS; or plain r²SCAN, whose gap is too narrow. The cell has 144 sites, on r²SCAN's lattice, with one mean-value k-point and smooth cutoffs centred on 510 eV (HSE06 and HISS) and 540 eV (DD-r²SCAN and r²SCAN). Each charge's start came from a search of many sites, shapes and spins in r²SCAN and HSE06, on an earlier build. HSE06 relaxed those starts. To find two states that a downhill path joins, one charge's structure is then given the other charge and relaxed. Each method relaxed both states at those spins, and followed each along the line through the minima, with closed shells kept unpolarised. Lower electronic states were searched for at both minima's structures, and not at the other points. The points take a looser SCF tolerance than the default, which moved a test's energy by under 0.2 meV. Where the carrier leaves its orbital on the defect, the difference of the two curves is extended as a straight line. Levels have Kumagai and Oba's correction (Phys. Rev. B 89, 195205), and count from that method's own band edges. The ions beyond the cell are added, as a second vibration that a point charge displaces, to the relaxation energies, Huang–Rhys factors, light, barriers and cross-sections. Cross-sections follow Alkauskas, Yan and Van de Walle (Phys. Rev. B 90, 075202), on each method's anharmonic curves. All take HSE06's electron–phonon coupling with the bands within 26 meV of the edge, uncorrected for the cell's charge, and a point charge's Sommerfeld factor at HSE06's harmonic mean mass. That analysis is by our own code. There is no spin–orbit coupling, dispersion term, vibrational entropy or narrowing of the gap by vibrations.", "lab_check": {"result": "This kind missed most of the marks that were set before it was compared with measurements. Only its levels passed. The figures are HSE06's, mostly for Si, Ge and GaN, and no gate oxide or silicon nitride was checked.", "levels": "Passed in HSE06 and DD-r²SCAN, and missed in the other two. 55 of 57 were found, and missed by 0.13 eV on average (10% of the gap), and by up to 0.67. DD-r²SCAN's missed by 0.13, HISS's by 0.18 and r²SCAN's by 0.28. Differences within a host missed by 0.14 eV, which is 90% of their mean size, though those over 0.2 eV had the right sign in 93% of pairs. The only three in oxides (Ga₂O₃ and ZnO) were all about 0.4 eV too shallow (34 to 71% of their depth). HSE06's gaps of GaN and AlN are 8% too narrow, and the other hybrids' 5 to 16% too wide. Oxides' gaps may be further off.", "relaxation_energies": "Missed. 20 were too large by 0.17 eV on average (53% of the measured mean), as an offset and not a factor, and the other hybrids' were larger still. In GaN about 0.07 eV of that comes from how the measured ones are defined. Changes within a host were good to 28%, and those over 0.1 eV had the right sign in 96% of pairs. Ten phonon energies were 37% too low, largely as they leave out the ions beyond the cell.", "light": "Missed. All 16 energies were too low, by 0.45 eV on average (17%; DD-r²SCAN's missed by 12% and HISS's by 11%) and by up to 1.3 in ZnO, though changes over 0.2 eV within a host all had the right sign. Ten widths in GaN were within 11% on average, but their order was unreliable.", "cross_sections": "Missed badly. 30 of 44 got a value. The 16 that release under three times their relaxation energy were off by a median factor of 10, and by up to 10⁵. The other 14 were off by a median factor of about 6,000, and by up to 10¹⁰ or more, nearly all too low, as were all 7 at attractive centres.", "barriers": "Missed. The cross-sections' own had a value for only 11, which missed by 0.02 eV on average, or as much as their size. Of the 16 classical barriers on the curves, 8 were under 0.1 eV, and the rest were 0.12 to 2.3 eV. So a high barrier or a small cross-section here doesn't show that the real capture is slow."}, "known_error": "A random sample, of 69 levels of 25 defects, was repeated in HSE06 in a cell about twice as large, at one k-point. In gaps over 2 eV the levels moved by 0.3% of the gap on average, the relaxation energies by 1.5% of their mean and the barriers by 5% of theirs. In narrower gaps those were 1.3%, 7% and 27%, the last mostly in a few cases. Cross-sections typically moved under twofold, but at worst by over 10⁵ (in Ge). By the later, fuller set of those repeats, about one in nine distances between the minima, and one in seven Huang–Rhys factors, moved by 10% or more. Searching 26 crossings in all coordinates changed their barriers by about 20% of their mean, and lowered 5 by over 0.1 eV. In a small cell, VASP's HSE06 repeated 172 sums of the two relaxation energies to 0.3% of their mean in the wider gaps, and to 0.5% in the narrower. In one more it ended in another electronic state, and was 55% higher. A barrier that rests on an extended curve is rough. Searching 61 defects again, with three times the random moves, found a lower state at 7 of their 183 stable charges (4%).", "definitions": "Q is the mass-weighted distance along the straight line from the higher charge's minimum (x = 0) to the lower's (x = 1). A charge's relaxation energy is its energy at the other's structure above its own minimum. Its phonon energy is from the cell's curvature along Q about that minimum, and its Huang–Rhys factor counts the phonons in its relaxation. A barrier on the curves is the least classical energy at which the two states meet, with the carrier at its band's edge. Tunnelling or a crossing off the line can make a real activation energy far lower, and a repulsive centre's field adds to it. Marcus's is (released − λ)²/4λ, for the mean relaxation energy λ, where the two are within twofold. A capture is inverted if it releases more than the final charge's relaxation energy. Light's energies are vertical ones, between the level and that band's edge. They're given where they lie in the gap and both charges keep the carrier on the defect, and don't show that it glows. A width is at half height, for a Gaussian. It takes one vibration along the line for all those in the cell, and so is narrower than they would give wherever soft and stiff ones both take part. A cross-section is for direct capture by many phonons alone, into one final structure, and is the coefficient over √(3kT/m), with the density-of-states mass. It leaves out capture through excited or hydrogen-like states, other vibrations, Auger capture and light, so a real one can be far larger. The carrier is taken to be in its band, though many oxides trap holes by themselves. A host's atom between the sites, with an empty site beside it, has sometimes just swung aside by about 1 Å, with its bonds whole. A small v is a vacancy.", "notes_with_values_in_HSE06_unless_they_name_another_method": ["In this host HSE06 traps a hole with no defect, about 0.35 eV from its band's edge. So a defect binds one only by as much as its level is deeper than that.", "Some of these results are doubtful; see the notes after them."], "band_gap_eV": {"HSE06": 5.62, "DD-r²SCAN": 6.33, "HISS": 6.49, "r²SCAN": 4.47}, "level_above_valence_band_eV": {"HSE06": 1.32, "DD-r²SCAN": 1.72, "HISS": 1.87, "r²SCAN": 0.63}, "distance_between_the_minima_u½Å": {"HSE06": 3.11, "DD-r²SCAN": 2.98, "HISS": 2.98, "r²SCAN": 2.89}, "longest_move_of_an_atom_Å": {"HSE06": 0.34, "DD-r²SCAN": 0.28, "HISS": 0.25, "r²SCAN": 0.32}, "part_of_each_relaxation_energy_from_ions_beyond_the_cell_eV": 0.29, "states": [{"charge": -1, "net_spin_μB": 1, "structure_in_HSE06": "A 3-fold site of O is empty. A 7-fold site of Hf is empty. The two empty sites are 2.04 Å apart. Of the host's other atoms, these have drawn together: O–Hf from 3.44 to 2.71 Å.", "relaxation_is_a_rough_one_from_an_extended_curve_in": "r²SCAN", "relaxation_energy_eV": {"HSE06": 1.2, "DD-r²SCAN": 1.32, "HISS": 1.52, "r²SCAN": 0.81}, "phonon_energy_meV": {"HSE06": 32, "DD-r²SCAN": 33, "HISS": 35, "r²SCAN": 30}, "Huang_Rhys_factor": {"HSE06": 32.0, "DD-r²SCAN": 34.0, "HISS": 39.0, "r²SCAN": 21.0}}, {"charge": -2, "net_spin_μB": 0, "structure_in_HSE06": "A 3-fold site of O is empty. A 7-fold site of Hf is empty. The two empty sites are 2.04 Å apart.", "relaxation_energy_eV": {"HSE06": 1.6, "DD-r²SCAN": 1.59, "HISS": 1.67, "r²SCAN": 1.38}, "phonon_energy_meV": {"HSE06": 33, "DD-r²SCAN": 35, "HISS": 37, "r²SCAN": 33}, "Huang_Rhys_factor": {"HSE06": 43.0, "DD-r²SCAN": 40.0, "HISS": 41.0, "r²SCAN": 37.0}}], "electron_capture": {"reaction": "v_Hf–v_O(-1) + e⁻ → v_Hf–v_O(-2)", "centre": "repulsive", "energy_released_eV": {"HSE06": 4.3, "DD-r²SCAN": 4.61, "HISS": 4.62, "r²SCAN": 3.84}, "Marcus's_barrier_eV": {"HSE06": 1.5, "DD-r²SCAN": 1.71, "HISS": 1.44, "r²SCAN": 1.73}, "emitted_light_eV": {"HSE06": 2.7, "DD-r²SCAN": 3.02, "HISS": 2.96, "r²SCAN": 2.46}, "its_width_at_0_K_eV": {"HSE06": 0.63, "DD-r²SCAN": 0.62, "HISS": 0.63, "r²SCAN": 0.6}, "absorbed_light_that_frees_the_carrier_eV": {"HSE06": 5.5, "DD-r²SCAN": 5.93, "HISS": 6.15}, "direct_multiphonon_cross_section_at_300_K_cm²": {"HSE06": "under 1e-24", "DD-r²SCAN": "under 1e-24", "HISS": "under 1e-24", "r²SCAN": "under 1e-24"}, "in_HSE06": {"coupling_eV_per_u½Å": 0.016, "coupling_taken_at": "v_Hf–v_O(-1)", "Sommerfeld_factor_at_300_K": 0.015}}, "hole_capture": {"reaction": "v_Hf–v_O(-2) + h⁺ → v_Hf–v_O(-1)", "centre": "attractive", "energy_released_eV": {"HSE06": 1.32, "DD-r²SCAN": 1.72, "HISS": 1.87, "r²SCAN": 0.63}, "barrier_rests_on_an_extended_curve_in": "HSE06, DD-r²SCAN, HISS and r²SCAN", "barrier_on_the_curves_eV": {"HSE06": 0.0, "DD-r²SCAN": 0.02, "HISS": 0.03, "r²SCAN": 0.01}, "Marcus's_barrier_eV": {"HSE06": 0.0, "DD-r²SCAN": 0.01, "HISS": 0.01, "r²SCAN": 0.05}, "emitted_light_eV": {"HSE06": 0.12, "DD-r²SCAN": 0.4, "HISS": 0.35}, "absorbed_light_that_frees_the_carrier_eV": {"HSE06": 2.92, "DD-r²SCAN": 3.31, "HISS": 3.54, "r²SCAN": 2.01}, "doubts_on_the_cross_section": "A value over 1.7e-14 cm² passes what s-wave scattering allows at 300 K, so it only shows that the capture is very fast.", "direct_multiphonon_cross_section_at_300_K_cm²": {"HSE06": 1.3e-13, "DD-r²SCAN": 6.8e-14, "HISS": 6.1e-14, "r²SCAN": 9.6e-14}, "its_range_among_the_hybrids_in_decades": 0.3, "in_HSE06": {"coupling_eV_per_u½Å": 0.015, "coupling_taken_at": "v_Hf–v_O(-1)", "Sommerfeld_factor_at_300_K": 18.0, "coefficient_at_300_K_cm³_per_s": 9.5e-07, "cross_section_cm²": {"150 K": 2.9e-13, "450 K": 7.5e-14}, "its_activation_energy_near_300_K_eV": -0.03}}, "agreement_between_methods": {"the_level_lies": {"in the gap's lower half": "HSE06, DD-r²SCAN, HISS and r²SCAN"}, "the_lower_barrier_on_the_curves_is": {"the hole's": "HSE06, DD-r²SCAN, HISS and r²SCAN"}, "the_electron's_capture_is": {"inverted": "HSE06, DD-r²SCAN, HISS and r²SCAN"}, "the_hole's_capture_is": {"inverted": "HSE06, DD-r²SCAN and HISS", "not inverted": "r²SCAN"}, "range_of_λ_among_the_hybrids_as_percent_of_its_mean": 13}, "atoms_in_HSE06": {"orbital_that_takes_the_carrier": "By Löwdin's projections at x = 0.5 and one k-point, which can make like atoms differ, it has 56% on O9 (mostly p) and 24% on O12 (mostly p), and 5% on the half of the atoms that is furthest from the defect.", "bonds_and_near_distances_that_change_most_Å_from_-1_to_-2": ["O9–O12 2.21 → 2.63", "O9–Hf2 2.706 → 3.076", "O2–O9 3.619 → 3.324", "O9–O5 4.656 → 4.456", "O9–Zr3 2.096 → 1.918", "O6–O9 4.925 → 4.751", "O14–Zr3 2.132 → 2.263", "Zr2–O9 2.101 → 1.996", "Zr2–O11 2.228 → 2.332", "Zr2–O15 2.075 → 2.163"], "shortest_distances_between_a_vacancy's_neighbours_Å": ["O–O 2.72 → 2.73 (2.53 in the perfect crystal)", "O–O 2.73 → 2.72 (2.53 in the perfect crystal)", "O–O 2.73 → 2.76 (2.53 in the perfect crystal)", "O–O 2.80 → 2.79 (2.54 in the perfect crystal)", "O–O 2.86 → 2.87 (2.66 in the perfect crystal)", "O–O 2.98 → 2.97 (2.66 in the perfect crystal)"], "columns": "atom | place at x = 0, in Å from the defect's middle | move to x = 1, in Å | moments at x = 0 and 1, in μB | Bader charges likewise", "nearest_atoms": ["O1 | -1.13 2.85 -0.86 | -0.01 0.01 -0.03 | 0.00 0.00 | -1.41 -1.41", "O2 | 2.10 0.33 -0.52 | 0.04 0.00 -0.01 | 0.00 0.00 | -1.32 -1.32", "O3 | -1.06 -1.88 1.68 | -0.02 0.00 0.00 | 0.01 0.00 | -1.30 -1.30", "Zr1 | 0.21 1.92 -2.32 | -0.01 0.01 -0.01 | 0.00 0.00 | 2.71 2.70", "Hf1 | -2.37 1.88 0.48 | 0.00 0.01 0.00 | 0.00 0.00 | 2.74 2.73", "O4 | 1.77 -2.27 1.73 | -0.01 -0.05 0.02 | 0.01 0.00 | -1.32 -1.32", "O5 | 1.68 -2.40 -1.00 | 0.00 0.01 0.00 | 0.00 0.00 | -1.33 -1.34", "O6 | -1.27 -1.97 -1.03 | 0.01 0.00 0.00 | 0.00 0.00 | -1.32 -1.32", "O7 | -2.97 0.18 -0.37 | 0.00 0.01 0.00 | 0.00 0.00 | -1.39 -1.39", "O8 | -1.55 0.84 2.10 | -0.10 0.02 0.03 | 0.02 0.00 | -1.36 -1.37", "O9 | 0.93 0.04 2.89 | 0.05 0.12 -0.31 | 0.65 0.00 | -0.91 -1.28", "O10 | -1.60 0.85 -2.86 | 0.00 0.00 -0.01 | 0.00 0.00 | -1.38 -1.38", "Zr2 | 2.79 -0.94 2.89 | -0.12 0.09 0.00 | 0.00 0.00 | 2.72 2.72", "Zr3 | 0.03 1.93 3.00 | 0.06 -0.11 -0.05 | 0.01 0.00 | 2.73 2.70", "O11 | 4.37 -1.87 1.62 | -0.02 0.02 -0.01 | 0.00 0.00 | -1.39 -1.39", "O12 | 2.18 0.18 4.71 | 0.06 -0.06 0.17 | 0.27 0.00 | -1.22 -1.37", "O13 | 3.64 -4.24 2.19 | 0.00 -0.01 -0.01 | 0.00 0.00 | -1.37 -1.37", "Hf2 | 0.44 -0.83 5.41 | 0.02 0.01 0.04 | 0.00 0.00 | 2.78 2.77", "O14 | -1.18 3.23 4.18 | 0.00 0.00 0.00 | 0.00 0.00 | -1.38 -1.39", "O15 | 4.12 -1.85 4.19 | -0.01 0.01 -0.02 | 0.00 0.00 | -1.38 -1.39"]}, "curves_in_HSE06": {"columns": "x | Q in u½Å | the cell's energy in eV above its own minimum, of v_Hf–v_O(-1) | of v_Hf–v_O(-2). Brackets mark a point that the curve leaves out, as one charge's electrons are changing their state there or before it, and a dash one that wasn't obtained.", "points": ["-1.40 | -4.36 | 2.618 | (7.379)", "-1.05 | -3.25 | 1.414 | 5.453", "-0.70 | -2.17 | 0.610 | 3.775", "0.00 | 0.00 | 0.000 | 1.312", "0.25 | 0.78 | 0.072 | 0.735", "0.50 | 1.55 | 0.279 | 0.324", "0.75 | 2.33 | 0.592 | 0.080", "1.00 | 3.11 | (0.916) | 0.000", "1.33 | 4.13 | (1.134) | 0.133", "1.70 | 5.29 | – | 0.586", "2.10 | 6.53 | – | 1.380", "2.54 | 7.90 | – | 2.578"]}, "host_crystal": {"primitive_cell_Å": ["0.0000 5.0511 0.0000", "-0.0077 0.0000 5.0781", "5.2654 0.0000 -0.0080"], "supercell_matrix": [[-2, 1, -1], [1, -2, -1], [-1, -2, 1]], "nearest_image_Å": 12.5, "means_over_directions_in_r²SCAN": {"optical_permittivity": 4.88, "static_permittivity": 23.6, "mean_longitudinal_optical_phonon_meV": 83}, "masses_of_one_band_and_valley_in_HSE06": {"electron": {"density_of_states": 1.8, "harmonic_mean": 1.8}, "hole": {"density_of_states": 2.5, "harmonic_mean": 1.7}}}, "notes_on_the_results": {"notes_with_values_in_HSE06_unless_they_name_another_method": ["v_Hf–v_O(-1) is never the lowest charge (a negative U), by at least 0.18 eV: 0 and -2 are equal at 1.50 eV from the valence band's edge.", "In HSE06 and DD-r²SCAN the carrier changes its orbital on the defect between the minima. The curves keep to one orbital, so barriers beyond that change are less sure."]}, "run_times": ["HSE06 relaxation and search for lower electronic states in our DFT code, 3 runs (142 atoms): 27 to 33 s each on one H100.", "HSE06 in our DFT code: both charges' relaxations, the points of both curves, and the searches for lower electronic states (142 atoms): 212 s on one H100.", "HSE06 relaxation of the perfect supercell, and band edges in the primitive cell, in our DFT code (144 atoms): 24 s on one H200.", "HSE06 electron–phonon couplings with the band edges in our DFT code (142 atoms): 135 s on one H100.", "DD-r²SCAN in our DFT code: both charges' relaxations, the points of both curves, and the searches for lower electronic states (142 atoms): 267 s on one H100.", "DD-r²SCAN relaxation of the perfect supercell, and band edges in the primitive cell, in our DFT code (144 atoms): 24 s on one H200.", "HISS in our DFT code: both charges' relaxations, the points of both curves, and the searches for lower electronic states (142 atoms): 253 s on one H100.", "HISS relaxation of the perfect supercell, and band edges in the primitive cell, in our DFT code (144 atoms): 34 s on one H200.", "r²SCAN in our DFT code: both charges' relaxations, the points of both curves, and the searches for lower electronic states (142 atoms): 984 s on 32 vCPUs (AMD EPYC 9755).", "r²SCAN relaxation of the perfect supercell, and band edges in the primitive cell, in our DFT code (144 atoms): 17 s on 32 vCPUs (AMD EPYC)."]}